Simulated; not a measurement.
{"formula": "NdNiO3", "space_group": "Pnma", "property": "orbital make-up of the electronic states", "method": {"name": "r²SCAN+U (U = 2.4 eV on Ni), with Löwdin's projections of the states", "program": "our DFT code", "known_error": "In our tests on eleven compounds of Cr to Ni, VASP's U, which acts on other orbitals than our DFT code's, gave the d states 1 to 9 points more of the valence edge, in one made the lowest empty state another band's, and moved the d states' centre up by up to 0.4 eV and the anion's p down by up to 0.6 in the five where those were compared, while another choice of orbitals often changes a share by 10 to 60% of itself."}, "notes": ["Our DFT code projects the states on free atoms' orbitals, made orthogonal by Löwdin's method, and our own script averages over energy, so counts and shares are approximate.", "A shell's centre is the mean energy of the middle 80% of its filled states, over all its element's atoms, and its marks are the means around their 10% and 90% points. Its count includes its share of the bonds, so a formally empty shell has one too.", "What a shell has below the lowest energy that is counted, as in the 2s bands of N, O and F, is left out, so its count can be short.", "Energies are from the Fermi level, and states are counted down to −12 eV. A shell may have gaps between its marks, so its centre is a mean and needn't be a level. Weight in a distant band can pull a mark far out, and the centre too.", "The U lowers the filled states of the shell that it acts on and raises the empty ones, so these figures depend on its size.", "Densities of states are of both spins, and are converged to about 5%, except beside narrow peaks and in dips. Those at the Fermi level are averaged over about 0.1 eV, so beside a steep edge they take in its tail.", "The rest of the states lies in shells that aren't named, such as most elements' outer s, or in no orbital, as between the atoms. Most metals' empty p shells aren't projected on, so their neighbours' counts and shares take in part of that weight.", "The d shell of Nd is wide enough to take in part of the neighbours' states, so its weight in the filled states and at the Fermi level can be too high.", "The remaining notes are on the crystal's structure and ground state.", "Nd is calculated as trivalent, with its 4f electrons held in the core, so their moment and levels are left out. Its PAW file is pslibrary's, regenerated with an added f projector that was set by agreement with VASP.", "r²SCAN+U can choose the wrong magnetic order, or give one to a crystal that really has none."], "caution": "The crystal's structure or ground state is in some doubt; see the notes after the results.", "structure": {"cell": {"a": 5.407, "b": 7.635, "c": 5.4}, "sites": [["Nd", "4c", 0.0398, 0.25, 0.4915], ["Ni", "4a", 0, 0, 0], ["O", "4c", 0.4905, 0.25, 0.5727], ["O", "8d", 0.2167, 0.5395, 0.7178]], "relaxed_in": "r²SCAN+U (U = 2.4 eV on Ni)", "starting_structure": "a measured one from the Crystallography Open Database"}, "values": {"filled_shells": {"Nd 5d": {"electrons_per_atom": 1.2, "centre_eV": -3.37, "lower_mark_eV": -5.6, "upper_mark_eV": -1.5}, "Ni 3d": {"electrons_per_atom": 8.0, "centre_eV": -3.81, "lower_mark_eV": -5.9, "upper_mark_eV": -1.5}, "O 2p": {"electrons_per_atom": 4.9, "centre_eV": -2.99, "lower_mark_eV": -5.7, "upper_mark_eV": -1.2}}, "states_at_the_fermi_level_per_eV_per_atom": 0.12, "mean_states_per_eV_per_atom_in_ranges_from_the_fermi_level": {"−1.5 to 0 eV": 0.55, "−0.3 to 0 eV": 0.11, "0 to 0.3 eV": 0.14, "0 to 1.5 eV": 0.12}, "shares_at_the_fermi_level_percent": {"O 2p": 66, "Ni 3d": 28, "Nd 5d": 1, "the rest": 5}, "states_at_the_fermi_level_per_eV_per_atom_of_its_element": {"Nd 5d": 0.009, "Ni 3d": 0.17, "O 2p": 0.13}}, "ground_state": {"method": "r²SCAN+U", "program": "our DFT code", "energy_above_hull_meV_per_atom": 0, "magnetic_order_without_4f_moments": "ferromagnetic"}, "notes_on_the_results": {"notes": ["Within 1.5 eV of the Fermi level the density of states, per eV and atom and averaged over about 0.1 eV, is highest (1.46) at the lower end of that range. Within 1.5 eV of the Fermi level it is lowest (0.10) at −0.10 eV.", "The remaining notes are on the crystal's structure and ground state.", "The electrons with a U may settle in several states, and this is the lowest that a search found in this cell.", "The crystal comes out as a metal with its U, which suits insulators: a U favours moments, and an order of charges or orbitals that would open a gap can be missed."]}, "run_times": {"this_property": ["Our DFT code, r²SCAN+U single point with density of states (20 atoms, 245 k-points, 1,296-point k-mesh for the density of states, spin-polarised): 1.9 min on 16 vCPUs (AMD EPYC)."]}}